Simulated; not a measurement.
{"formula": "CsRbAu2ZrTe4", "space_group": "P2", "property": "refractive index and optical absorption", "method": {"name": "r²SCAN+rVV10 by independent particles, moved to HSE06's gap, without excitons, local fields, phonons or spin–orbit coupling", "program": "dft", "known_error": "In our tests on 54 crystals with direct gaps over 1.2 eV, it missed the refractive index measured below the gap by 3% on average, while Abbe numbers were about a quarter too high, and absorption near the edge was often only half the measured."}, "notes": ["If p, d or f levels of Au and Te form a band edge, spin–orbit coupling mixes them, which can shrink the spread between polarisations.", "The onsets share the error of HSE06's gap. In our tests on 150 semiconductors to which it gave 1 to 4 eV, HSE06 missed the measured gap by 0.3 eV on average, and was up to about 1 eV too narrow in ionic ones.", "The remaining notes are on the crystal's structure and ground state.", "The gap in r²SCAN+rVV10 is typically 20 to 30% too narrow, by our tests."], "caution": "Some of these results are doubtful; see the notes after them.", "values": {"refractive_index_at_long_wavelengths": 2.71, "electronic_permittivity": 7.35, "refractive_index_at_589_nm": 3.27, "refractive_index_at_589_nm_by_polarisation": {"along b": 3.23, "along a": 3.28, "perpendicular to the ab plane": 3.32}, "birefringence_at_long_wavelengths": 0.08, "birefringence_at_589_nm": 0.091, "abbe_number": null, "onset_of_direct_absorption_at_1_per_μm_eV": 2.14, "onset_above_band_gap_eV": 0.33, "onset_of_direct_absorption_at_10_per_μm_eV": 2.39, "direct_absorption_at_589_nm_per_μm": 0, "efficiency_of_an_ideal_solar_cell_0.5_μm_thick_by_direct_absorption_percent": 16.1}, "structure": {"cell": {"a": 6.398, "b": 6.394, "c": 8.132, "beta": 112.7}, "sites": [["Cs", "1a", 0, 0, 0], ["Rb", "1c", 0.5, 0.4917, 0], ["Au", "1b", 0, 0.7465, 0.5], ["Au", "1d", 0.5, 0.2453, 0.5], ["Zr", "1d", 0.5, 0.7432, 0.5], ["Te", "2e", 0.1444, 0.4953, 0.2856], ["Te", "2e", 0.3579, 0.9924, 0.7152]], "relaxed_in": "r²SCAN+rVV10", "starting_structure": "a calculated one from the Open Quantum Materials Database"}, "ground_state": {"method": "r²SCAN+rVV10", "program": "dft", "energy_above_hull_meV_per_atom": 4, "magnetic_order": "none"}, "notes_on_the_results": {"notes": ["Every transition is moved up by 0.49 eV, which makes the least direct gap 2.11 eV, as in HSE06. The band gap in HSE06 is 1.82 eV, and without phonons nothing is absorbed between the two.", "The transition across r²SCAN+rVV10's least direct gap, at Γ, is allowed: its Kane energy 2|p|²/m is 1.78 eV, as a mean over polarisations.", "Some polarisation reaches 1 per μm at 2.11 eV, and at 2.28 eV all of them do, a spread of 0.18 eV. The first polarisation lies perpendicular to the ab plane and the last along b, 90° apart.", "Up to 9 eV, the mean ε₂, smoothed by 0.1 eV, has peaks of 10 at 3.2 eV, 7.6 at 4.6 eV and 6.7 at 7.3 eV.", "The mean index rises by 0.4777 from 656 to 486 nm, for an Abbe number of 4.8, which doesn't count, since the crystal absorbs at or near those wavelengths.", "Sunlight (AM1.5G) offers 19.2 mA/cm² above the band gap of 1.82 eV, of which a film 500 nm thick on a mirror, with no reflection at its front, absorbs 11.6 by direct transitions. With only the radiative loss of a perfect absorber with that gap, a film's efficiency would be 16.1%.", "Spin–orbit coupling, which is left out, narrows the least direct gap by 0.06 eV, and may move the onsets by as much. The absorption at 589 nm could then be much stronger."]}, "run_times": {"this_property": ["HSE06 single point with band energies (9 atoms, 72 k-points, bands at 5 k-points): 35 s on 32 vCPUs (Intel Xeon).", "r²SCAN+rVV10 single point with independent-particle optics (9 atoms, 60 k-points, 30-point k-mesh for the optics, 124 bands, k·p interpolation between the k-points): 2.1 min on 4 vCPUs (Intel Xeon).", "r²SCAN+rVV10 single point with independent-particle optics (9 atoms, 60 k-points, 1 k-point for the optics, 24 empty bands): 96 s on 4 vCPUs (Intel Xeon).", "Together these used 34 vCPU-minutes."]}}